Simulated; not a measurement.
{"material": "amorphous SiO₂/largely crystalline HfO₂ with an oxide layer of 75% Ta and 25% Y", "family": "dipole layers between amorphous silica and largely crystalline hafnia", "design": {"dopant": "Ta", "codopant": "Y", "share": 25}, "added_cations_1e14_per_cm2": {"Ta": 5.44, "Y": 1.81}, "method": "Learned potentials made this structure. NEP89 quenched the two films, and PET-MAD relaxed them, and then, with every mass set to 25 u, melted the middle of the stack at 5000 K, held it at 3200 K for 4.5 ps, cooled it to 1400 K in 9 ps and then to 100 K, and relaxed it. r²SCAN at 500 eV (PAW, Γ point, dipole correction) then relaxed it for up to 12 steps, towards 0.12 eV/Å. Atoms tagged 0 stayed where the potentials put them, and those tagged 2 moved as one body. The undoped stacks' and crystalline oxides' values were calculated beforehand in the DFT code, with the same PAW files. A threshold shift is the vacuum step of a blank, which is the same stack with a layer of HfO₂, less this stack's.", "check_against_measurements": "This method missed its check: for six elements, differences between mean shifts were 0.32 V off, where 0.25 was allowed and predicting no change gives 0.44. That supports a large change's direction, and not its size. The other quantities are unchecked. Measured with Y alone, in other stacks: −0.14 V for 0.1 nm of its oxide, and −0.22 V for 0.7 nm (Zheng et al., IEEE Transactions on Electron Devices, 2022).", "limits": "There is no silicon channel, gate metal or fixed charge, and the layer was put at the interface by hand. The potentials have no explicit long-range electrostatics. PET-MAD's energies favour large dipoles more than r²SCAN's do, so it probably exaggerates differences between layers. The slab's free faces can set its gap. The melt's height is fixed by an assumed volume for each oxide, which the added thickness mostly repeats.", "note": "This is one small glass. Its step scatters from glass to glass by 0.6 to 1.2 V, depending on the layer, so only the mean of many is a prediction. A state's shares are as the DFT code divides it among the atoms, and another division would give other shares.", "zero_of_the_shifts": "The blank only adds HfO₂ to HfO₂, which should shift nothing, yet its vacuum step lies 0.26 ± 0.05 V from that of the stack with no layer, for an unknown cause. So the zero of these shifts is unsure by about that much, and those from the blank were mostly more negative than the measured ones. This layer's mean shift is negative from the blank and positive from the stack with no layer, so the calculation doesn't show which way it moves a threshold.", "threshold_shift_of_all_cells_V": {"mean": -0.207, "standard_error": 0.069, "cells": 126, "mean_from_the_stack_with_no_layer": 0.056}, "r2SCAN": {"vacuum_step_hafnia_less_silica_eV": -0.826, "slab_gap_eV": 3.627, "highest_filled_state_shares": {"O": 0.95, "Si": 0.0, "Hf": 0.05, "Ta": 0.0, "Y": 0.0}, "lowest_empty_state_shares": {"O": 0.33, "Si": 0.01, "Hf": 0.07, "Ta": 0.59, "Y": 0.0}, "threshold_shift_V": 0.092, "largest_force_left_eV_per_angstrom": 0.129, "dopants": {"Ta": {"effective_coordination_number": 5.22, "oxygen_bond_angstrom": 1.956, "share_of_its_oxygens_on_Si": 0.32, "share_of_its_oxygens_on_Hf": 0.48}, "Y": {"effective_coordination_number": 5.39, "oxygen_bond_angstrom": 2.271, "share_of_its_oxygens_on_Si": 0.18, "share_of_its_oxygens_on_Hf": 0.64}}, "Si_O_Si_bridges": 43, "oxygens_on_one_Si": 10, "O_O_bonds": 0}, "structure_from_the_learned_potentials": {"cell_angstrom": [10.5, 10.5, 30.0], "elements": "O O Si O O O O O O O Si O O O Si Si O O Si Si O O Si Si O O Si O Si Si O Si Si Si Si Si O Si Si O Si O Si O O O O O Si O O O O O O Si O O O O O O O Si O O Si O O O O O O Hf Hf Hf O O O Hf O O O O O Hf O O O Hf Hf Hf O O O Hf O O O O O Hf O O O O O O O Hf O O O O Hf O Hf O O Hf Hf O O O Hf O O O O O Hf O Hf Hf Hf Hf O Hf O O O Hf O Hf Ta O Y O O O O Ta O O Ta O O O O Ta O Y O Ta O O O O O Ta", "tags": "10100010110100101111011010000011100011111111101011110000100000100001011122112221211122111112122221211212212122121111121221112222222111121112222111111111111111111111111111", "positions_angstrom": [[8.529, 8.869, 10.213], [10.096, 2.97, 6.285], [1.206, 9.781, 11.398], [10.276, 7.886, 8.408], [8.275, 9.634, 7.765], [0.673, 5.413, 7.527], [8.186, 4.514, 10.694], [6.567, 9.819, 5.62], [1.182, 6.251, 9.962], [0.694, 0.692, 12.097], [7.968, 6.648, 6.634], [6.048, 6.936, 13.76], [10.433, 0.871, 7.83], [6.603, 4.826, 8.626], [6.446, 7.42, 12.276], [10.237, 1.318, 6.275], [4.254, 3.544, 13.263], [9.664, 2.061, 13.457], [9.631, 1.258, 12.062], [1.535, 4.935, 10.851], [8.426, 7.992, 5.778], [3.906, 1.959, 11.305], [5.105, 2.742, 12.132], [3.906, 7.888, 8.184], [3.51, 7.092, 11.912], [9.047, 0.356, 5.651], [1.273, 0.52, 8.661], [5.052, 3.951, 6.804], [8.095, 9.594, 6.152], [8.754, 8.41, 8.717], [5.698, 3.821, 11.032], [3.968, 8.496, 11.281], [3.213, 2.568, 9.978], [2.573, 0.771, 6.121], [4.541, 2.48, 7.255], [5.128, 10.182, 6.285], [2.756, 9.515, 11.734], [7.584, 3.911, 16.31], [8.958, 8.936, 11.754], [7.986, 7.934, 12.523], [6.66, 4.896, 10.303], [5.479, 8.702, 11.867], [2.77, 6.353, 13.139], [2.735, 4.109, 10.153], [1.889, 5.251, 12.386], [2.347, 10.496, 7.556], [6.215, 1.836, 12.825], [4.578, 6.407, 8.035], [9.403, 3.57, 10.268], [0.236, 4.006, 11.029], [6.392, 6.348, 11.039], [9.166, 2.021, 10.741], [7.896, 7.128, 8.203], [5.435, 1.147, 6.967], [3.135, 2.264, 6.459], [9.962, 4.317, 7.247], [8.658, 10.456, 12.321], [4.354, 2.448, 8.862], [2.32, 7.533, 7.945], [6.473, 6.124, 6.277], [8.878, 5.3, 6.524], [1.109, 0.936, 5.44], [4.055, 8.485, 9.678], [0.96, 6.769, 8.421], [9.624, 3.639, 8.694], [4.681, 8.892, 7.17], [5.628, 5.337, 7.428], [1.883, 1.771, 9.486], [3.78, 10.468, 5.361], [0.071, 8.698, 11.9], [6.247, 10.414, 16.091], [0.975, 9.912, 9.802], [5.666, 5.6, 22.628], [6.921, 2.098, 24.21], [0.606, 4.21, 16.727], [5.468, 2.034, 20.468], [8.389, 5.602, 22.815], [5.667, 2.098, 22.628], [5.629, 0.349, 24.584], [3.371, 6.982, 17.924], [5.627, 7.354, 24.584], [9.748, 0.346, 20.907], [6.545, 4.523, 15.221], [4.326, 7.316, 21.099], [0.374, 3.85, 24.576], [9.506, 7.35, 23.103], [0.546, 6.301, 16.468], [1.685, 3.773, 20.509], [8.502, 10.227, 18.352], [2.092, 10.067, 18.429], [8.303, 3.788, 19.366], [6.923, 9.096, 24.21], [4.522, 2.46, 18.743], [3.142, 2.101, 22.824], [5.67, 9.095, 22.626], [9.504, 3.85, 23.102], [0.375, 0.349, 24.577], [4.554, 5.597, 18.892], [8.391, 9.099, 22.816], [4.935, 7.554, 16.663], [7.777, 2.297, 16.255], [4.253, 7.353, 23.114], [2.132, 8.273, 16.846], [8.071, 7.348, 24.633], [2.816, 3.85, 24.636], [4.451, 0.397, 21.053], [5.628, 3.852, 24.585], [9.894, 5.197, 18.543], [8.068, 3.85, 24.628], [1.666, 9.099, 24.209], [5.679, 10.363, 18.83], [0.374, 7.35, 24.577], [2.03, 5.948, 19.135], [9.74, 3.847, 20.924], [3.209, 4.028, 19.226], [0.102, 2.331, 16.059], [4.966, 1.074, 17.204], [0.417, 5.594, 22.62], [3.294, 0.257, 17.023], [1.667, 5.598, 24.208], [6.923, 5.6, 24.209], [0.823, 8.789, 19.354], [6.401, 7.8, 19.652], [4.16, 5.088, 16.376], [9.504, 0.351, 23.104], [3.139, 9.102, 22.824], [2.815, 0.351, 24.639], [3.14, 5.602, 22.822], [0.414, 2.098, 22.622], [8.07, 0.349, 24.631], [4.255, 0.351, 23.115], [3.57, 8.636, 19.003], [5.71, 5.925, 20.494], [9.594, 8.973, 19.976], [5.03, 9.077, 20.376], [4.256, 3.852, 23.112], [7.467, 5.19, 20.38], [0.404, 2.02, 20.473], [4.627, 3.892, 20.924], [0.416, 9.095, 22.622], [8.387, 2.099, 22.815], [1.668, 2.1, 24.208], [2.814, 7.35, 24.637], [0.428, 5.536, 20.364], [0.932, 8.138, 15.438], [7.3, 2.204, 19.97], [7.273, 0.974, 14.493], [9.181, 0.312, 15.419], [2.22, 2.025, 14.428], [1.722, 4.389, 15.134], [1.744, 7.299, 13.98], [9.38, 0.935, 17.224], [1.061, 9.875, 14.663], [3.854, 5.794, 14.184], [3.495, 3.724, 14.969], [0.484, 0.047, 17.311], [1.899, 1.05, 19.702], [9.553, 8.05, 15.714], [2.141, 3.51, 17.68], [0.603, 1.243, 14.598], [4.622, 2.469, 15.8], [6.813, 8.792, 17.599], [7.303, 6.794, 16.347], [5.53, 6.17, 15.444], [9.037, 4.674, 16.097], [7.162, 4.296, 17.801], [8.828, 7.739, 18.37], [9.805, 2.345, 18.629], [9.762, 7.188, 20.935], [9.127, 6.584, 16.959]]}, "structure_after_r2SCAN": {"cell_angstrom": [10.5, 10.5, 30.0], "elements": "O O Si O O O O O O O Si O O O Si Si O O Si Si O O Si Si O O Si O Si Si O Si Si Si Si Si O Si Si O Si O Si O O O O O Si O O O O O O Si O O O O O O O Si O O Si O O O O O O Hf Hf Hf O O O Hf O O O O O Hf O O O Hf Hf Hf O O O Hf O O O O O Hf O O O O O O O Hf O O O O Hf O Hf O O Hf Hf O O O Hf O O O O O Hf O Hf Hf Hf Hf O Hf O O O Hf O Hf Ta O Y O O O O Ta O O Ta O O O O Ta O Y O Ta O O O O O Ta", "tags": "10100010110100101111011010000011100011111111101011110000100000100001011122112221211122111112122221211212212122121111121221112222222111121112222111111111111111111111111111", "positions_angstrom": [[8.532, 8.872, 10.211], [10.096, 2.97, 6.285], [1.224, 9.765, 11.338], [10.276, 7.886, 8.408], [8.275, 9.634, 7.765], [0.673, 5.413, 7.527], [8.174, 4.527, 10.684], [6.567, 9.819, 5.62], [1.183, 6.278, 9.963], [0.754, 0.705, 11.906], [7.968, 6.648, 6.634], [5.994, 7.043, 13.783], [10.433, 0.871, 7.83], [6.603, 4.826, 8.626], [6.452, 7.457, 12.29], [10.237, 1.318, 6.275], [4.203, 3.598, 13.198], [9.856, 2.051, 13.48], [9.727, 1.253, 12.086], [1.526, 4.967, 10.854], [8.426, 7.992, 5.778], [3.851, 1.983, 11.281], [5.056, 2.784, 12.06], [3.906, 7.888, 8.184], [3.516, 7.118, 11.931], [9.047, 0.356, 5.651], [1.273, 0.52, 8.661], [5.052, 3.951, 6.804], [8.095, 9.594, 6.152], [8.754, 8.41, 8.717], [5.652, 3.866, 10.987], [3.981, 8.509, 11.277], [3.179, 2.592, 9.948], [2.573, 0.771, 6.121], [4.541, 2.48, 7.255], [5.128, 10.182, 6.285], [2.776, 9.526, 11.713], [7.507, 4.197, 16.331], [8.982, 8.953, 11.754], [8.004, 7.94, 12.518], [6.656, 4.926, 10.3], [5.493, 8.731, 11.845], [2.734, 6.412, 13.152], [2.72, 4.136, 10.143], [1.872, 5.304, 12.386], [2.347, 10.496, 7.556], [6.16, 1.876, 12.744], [4.578, 6.407, 8.035], [9.397, 3.576, 10.279], [0.223, 4.052, 11.027], [6.394, 6.365, 11.063], [9.165, 2.06, 10.812], [7.896, 7.128, 8.203], [5.435, 1.147, 6.967], [3.135, 2.264, 6.459], [9.962, 4.317, 7.247], [8.736, 10.468, 12.31], [4.354, 2.448, 8.862], [2.32, 7.533, 7.945], [6.473, 6.124, 6.277], [8.878, 5.3, 6.524], [1.109, 0.936, 5.44], [4.071, 8.474, 9.674], [0.96, 6.769, 8.421], [9.624, 3.639, 8.694], [4.681, 8.892, 7.17], [5.628, 5.337, 7.428], [1.855, 1.804, 9.446], [3.78, 10.468, 5.361], [0.098, 8.679, 11.859], [6.126, 10.56, 16.221], [1.042, 9.845, 9.731], [5.431, 5.925, 22.641], [6.686, 2.423, 24.223], [0.559, 4.483, 16.534], [5.254, 2.373, 20.504], [8.154, 5.927, 22.828], [5.431, 2.423, 22.64], [5.394, 0.674, 24.597], [3.111, 7.431, 18.108], [5.392, 7.68, 24.597], [9.528, 0.666, 20.928], [6.591, 4.697, 15.114], [4.062, 7.637, 21.091], [0.139, 4.175, 24.589], [9.27, 7.675, 23.116], [0.471, 6.538, 16.529], [1.442, 4.093, 20.5], [8.414, 10.501, 18.359], [1.846, 10.503, 18.333], [8.085, 4.124, 19.384], [6.688, 9.422, 24.223], [4.331, 2.75, 18.749], [2.906, 2.426, 22.837], [5.434, 9.42, 22.639], [9.268, 4.175, 23.115], [0.14, 0.674, 24.59], [4.277, 5.881, 18.862], [8.156, 9.424, 22.829], [4.671, 7.562, 16.712], [7.614, 2.56, 16.439], [4.018, 7.678, 23.127], [1.975, 8.604, 16.834], [7.835, 7.673, 24.646], [2.58, 4.175, 24.649], [4.229, 0.734, 21.06], [5.392, 4.177, 24.598], [9.648, 5.541, 18.618], [7.833, 4.175, 24.641], [1.43, 9.424, 24.222], [5.572, 10.612, 18.893], [0.138, 7.675, 24.59], [1.795, 6.309, 19.191], [9.492, 4.161, 20.947], [2.978, 4.315, 19.226], [-0.233, 2.708, 16.036], [4.901, 1.322, 17.291], [0.182, 5.919, 22.633], [3.227, 0.551, 17.054], [1.432, 5.923, 24.221], [6.687, 5.925, 24.222], [0.548, 9.216, 19.17], [6.126, 8.048, 19.667], [4.302, 4.878, 16.273], [9.269, 0.676, 23.117], [2.903, 9.428, 22.837], [2.579, 0.676, 24.652], [2.904, 5.927, 22.835], [0.178, 2.423, 22.635], [7.835, 0.674, 24.644], [4.02, 0.676, 23.128], [3.295, 9.108, 19.09], [5.423, 6.21, 20.498], [9.388, 9.318, 19.978], [4.825, 9.409, 20.425], [4.02, 4.178, 23.126], [7.173, 5.458, 20.409], [0.162, 2.353, 20.49], [4.37, 4.213, 20.932], [0.18, 9.42, 22.635], [8.152, 2.424, 22.828], [1.432, 2.425, 24.221], [2.578, 7.675, 24.65], [0.197, 5.854, 20.389], [0.839, 8.254, 15.401], [7.063, 2.525, 19.941], [6.914, 1.27, 14.636], [8.889, 0.581, 15.464], [2.18, 2.081, 14.724], [1.749, 4.537, 15.034], [1.728, 7.383, 13.994], [9.108, 1.295, 17.216], [0.838, 9.968, 14.602], [3.817, 5.852, 14.205], [3.504, 3.705, 14.917], [0.421, 0.595, 16.98], [1.658, 1.432, 19.643], [9.455, 8.225, 15.717], [1.958, 3.796, 17.663], [0.513, 1.346, 14.904], [4.81, 2.4, 15.568], [6.628, 8.951, 17.639], [7.156, 7.015, 16.388], [5.413, 6.252, 15.455], [8.955, 4.956, 16.135], [7.007, 4.653, 17.777], [8.608, 8.02, 18.391], [9.577, 2.619, 18.688], [9.585, 7.535, 20.932], [8.984, 6.841, 17.009]]}, "run_times": ["melt and quench of 2 cells with the learned potential PET-MAD, 64 runs (170 atoms): 2,291 to 6,774 s each on 4 vCPUs (AMD EPYC, Intel Xeon).", "r²SCAN relaxation, 128 runs (170 atoms): 118 to 1,296 s each on 16 vCPUs (AMD EPYC, Intel Xeon).", "HSE06 single point, 4 runs (170 atoms): 442 to 1,157 s each on 16 vCPUs (AMD EPYC)."]}